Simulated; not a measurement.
{"formula": "AuAl", "space_group": "Pnma", "property": "shifts of the vibrations at Γ with pressure", "method": {"name": "harmonic modes at Γ, from force constants by perturbation theory in r²SCAN, in cells with 2% less and more volume, with the shape and atoms relaxed", "program": "The DFT code, with our own scripts for the modes and their slopes", "known_error": "In our only test on a metal, Sb, the slope was nearly twice the measured one, while in 14 insulators without moments, half of 62 measured slopes, all under 10 cm⁻¹ per GPa, were met within 0.4."}, "notes": ["A Grüneisen parameter is −d ln ν/d ln V, and a slope is that times the frequency over the bulk modulus, both at zero pressure and 0 K.", "Under 50 cm⁻¹ neither a Grüneisen parameter nor a slope counts as a value, since a small error in the forces can change them much.", "In our tests, two codes' Grüneisen parameters differed by up to 0.15 for lines above 170 cm⁻¹, and mostly by up to 0.4 for those from 90 to 150, and none under 90 was compared. For a line near 90 cm⁻¹ that pressure softens fast, they were −5.9 and −4.4.", "The k-points can move a metal's low modes far: in our tests a denser mesh raised one by half in one metal, and made a large imaginary one real in another.", "The values leave out spin–orbit coupling."], "caution": "Some of these results are doubtful; see the notes after them.", "values": {"highest_mode_slope_cm-1_per_GPa": 4.2, "highest_mode_gruneisen_parameter": 1.52, "least_gruneisen_parameter_of_modes_from_50_cm-1": 0.4, "modes": [{"frequency_cm-1": 43, "symmetry": "Au", "allowed_in": "neither Raman nor infrared", "gruneisen_parameter": null, "slope_cm-1_per_GPa": null, "kinetic_energy_and_motion": "Au 97%"}, {"frequency_cm-1": 63, "symmetry": "B3u", "allowed_in": "infrared", "gruneisen_parameter": 2.4, "slope_cm-1_per_GPa": 1.3, "kinetic_energy_and_motion": "Au 96%"}, {"frequency_cm-1": 69, "symmetry": "B2g", "allowed_in": "Raman", "gruneisen_parameter": 0.4, "slope_cm-1_per_GPa": 0.2, "kinetic_energy_and_motion": "Au 92%"}, {"frequency_cm-1": 70, "symmetry": "Ag", "allowed_in": "Raman", "gruneisen_parameter": 2.3, "slope_cm-1_per_GPa": 1.4, "kinetic_energy_and_motion": "Au 100%"}, {"frequency_cm-1": 73, "symmetry": "B1g", "allowed_in": "Raman", "gruneisen_parameter": 2.1, "slope_cm-1_per_GPa": 1.3, "kinetic_energy_and_motion": "Au 93%"}, {"frequency_cm-1": 77, "symmetry": "B3g", "allowed_in": "Raman", "gruneisen_parameter": 3.8, "slope_cm-1_per_GPa": 2.5, "kinetic_energy_and_motion": "Au 98%"}, {"frequency_cm-1": 85, "symmetry": "B1u", "allowed_in": "infrared", "gruneisen_parameter": 0.7, "slope_cm-1_per_GPa": 0.5, "kinetic_energy_and_motion": "Au 94%"}, {"frequency_cm-1": 111, "symmetry": "Ag", "allowed_in": "Raman", "gruneisen_parameter": 2.5, "slope_cm-1_per_GPa": 2.3, "kinetic_energy_and_motion": "Au 95%"}, {"frequency_cm-1": 123, "symmetry": "B2g", "allowed_in": "Raman", "gruneisen_parameter": 2.4, "slope_cm-1_per_GPa": 2.5, "kinetic_energy_and_motion": "Au 100%"}, {"frequency_cm-1": 202, "symmetry": "B1u", "allowed_in": "infrared", "gruneisen_parameter": 2.62, "slope_cm-1_per_GPa": 4.4, "kinetic_energy_and_motion": "Al 90%"}, {"frequency_cm-1": 209, "symmetry": "B2u", "allowed_in": "infrared", "gruneisen_parameter": 1.85, "slope_cm-1_per_GPa": 3.2, "kinetic_energy_and_motion": "Al 88%"}, {"frequency_cm-1": 210, "symmetry": "B3u", "allowed_in": "infrared", "gruneisen_parameter": 2.56, "slope_cm-1_per_GPa": 4.5, "kinetic_energy_and_motion": "Al 87%"}, {"frequency_cm-1": 214, "symmetry": "Au", "allowed_in": "neither Raman nor infrared", "gruneisen_parameter": 1.71, "slope_cm-1_per_GPa": 3.0, "kinetic_energy_and_motion": "Al 97%"}, {"frequency_cm-1": 236, "symmetry": "B1g", "allowed_in": "Raman", "gruneisen_parameter": 1.92, "slope_cm-1_per_GPa": 3.8, "kinetic_energy_and_motion": "Al 93%"}, {"frequency_cm-1": 238, "symmetry": "B3g", "allowed_in": "Raman", "gruneisen_parameter": 1.99, "slope_cm-1_per_GPa": 4.0, "kinetic_energy_and_motion": "Al 98%"}, {"frequency_cm-1": 249, "symmetry": "Ag", "allowed_in": "Raman", "gruneisen_parameter": 2.07, "slope_cm-1_per_GPa": 4.3, "kinetic_energy_and_motion": "Al 100%"}, {"frequency_cm-1": 268, "symmetry": "B2g", "allowed_in": "Raman", "gruneisen_parameter": 1.96, "slope_cm-1_per_GPa": 4.4, "kinetic_energy_and_motion": "Al 92%"}, {"frequency_cm-1": 281, "symmetry": "Ag", "allowed_in": "Raman", "gruneisen_parameter": 2.12, "slope_cm-1_per_GPa": 5.0, "kinetic_energy_and_motion": "Al 95%"}, {"frequency_cm-1": 282, "symmetry": "B1u", "allowed_in": "infrared", "gruneisen_parameter": 1.67, "slope_cm-1_per_GPa": 4.0, "kinetic_energy_and_motion": "Al 92%"}, {"frequency_cm-1": 303, "symmetry": "B3u", "allowed_in": "infrared", "gruneisen_parameter": 1.64, "slope_cm-1_per_GPa": 4.2, "kinetic_energy_and_motion": "Al 96%"}, {"frequency_cm-1": 332, "symmetry": "B2g", "allowed_in": "Raman", "gruneisen_parameter": 1.52, "slope_cm-1_per_GPa": 4.2, "kinetic_energy_and_motion": "Al 99%"}], "bulk_modulus_GPa": 119, "percent_change_of_axes_for_1_percent_of_volume": {"a": 0.22, "b": 0.63, "c": 0.15}}, "structure": {"cell": {"a": 6.196, "b": 3.567, "c": 6.246}, "sites": [["Au", "4c", 0.0077, 0.25, 0.1875], ["Al", "4c", 0.1767, 0.25, 0.5737]], "relaxed_in": "r²SCAN", "starting_structure": "a calculated one from the Materials Project"}, "ground_state": {"method": "r²SCAN", "program": "dft", "energy_above_hull_meV_per_atom": 5, "magnetic_order": "none"}, "notes_on_the_results": {"notes": ["If it's really a metal, free electrons largely hide the infrared lines.", "A separate calculation of its harmonic spectrum, by frozen waves, found no imaginary mode at its own wavevectors.", "The remaining notes are on the crystal's structure and ground state.", "The crystal's relaxation began in space group P2_1/m with 8 atoms in the primitive cell, and ended within 0.03 Å of the higher symmetry of space group Pnma."]}, "run_times": {"this_property": ["r²SCAN relaxation in a fixed cell, 8 runs (8 atoms, 648 k-points): from 9 s (2 steps) to 13 s (3 steps) on 16 vCPUs (AMD EPYC), summing to 89 s.", "r²SCAN DFPT Γ-point phonons with their ground state, 3 runs (8 atoms, 648 k-points): 4.9 to 9.3 min each on 16 vCPUs, summing to 19 min.", "Together these used 5.6 vCPU-hours."]}}